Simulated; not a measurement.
{"formula": "IrSbTe", "space_group": "P2_1/c", "property": "orbital make-up of the electronic states", "method": {"name": "r²SCAN, with Löwdin's projections of the states", "program": "our DFT code", "known_error": "In our tests on 61 crystals, our DFT code and VASP agreed within 0.05 eV on a centre and 1 point on a share nine times in ten, but another choice of orbitals often changes a share by 10 to 60% of itself, and typically moves a centre by 0.1 eV, or by 0.3 for an early metal's d and 0.7 for a metal's p."}, "notes": ["Our DFT code projects the states on free atoms' orbitals, made orthogonal by Löwdin's method, and our own script averages over energy, so counts and shares are approximate.", "A shell's centre is the mean energy of the middle 80% of its filled states, over all its element's atoms, and its marks are the means around their 10% and 90% points. Its count includes its share of the bonds, so a formally empty shell has one too.", "Energies are from the valence-band top, and states are counted down to −12 eV, or −17 for Sb 5s, Sb 5p, Te 5s and Te 5p. A shell may have gaps between its marks, so its centre is a mean and needn't be a level. Weight in a distant band can pull a mark far out, and the centre too.", "The shares of the highest filled and the lowest empty state are means over any states that are degenerate with them. Those within 0.3 eV can differ, since a flatter band nearby can outweigh that state.", "The rest of the states lies in shells that aren't named, such as most elements' outer s, or in no orbital, as between the atoms. Most metals' empty p shells aren't projected on, so their neighbours' counts and shares take in part of that weight.", "These states are calculated without spin–orbit coupling, which would split Ir 5d, Sb 5p and Te 5p, and could mix or swap the make-up of the band edges."], "caution": "The crystal's structure or ground state is in some doubt; see the notes after the results.", "values": {"filled_shells": {"Ir 5d": {"electrons_per_atom": 8.1, "centre_eV": -3.34, "lower_mark_eV": -5.6, "upper_mark_eV": -1.8}, "Sb 5s": {"electrons_per_atom": 1.7, "centre_eV": -9.98, "lower_mark_eV": -12.0, "upper_mark_eV": -5.6}, "Sb 5p": {"electrons_per_atom": 3.2, "centre_eV": -3.93, "lower_mark_eV": -7.6, "upper_mark_eV": -1.4}, "Te 5s": {"electrons_per_atom": 1.8, "centre_eV": -12.47, "lower_mark_eV": -13.6, "upper_mark_eV": -7.6}, "Te 5p": {"electrons_per_atom": 4.1, "centre_eV": -4.27, "lower_mark_eV": -7.1, "upper_mark_eV": -1.5}}, "shares_within_0.3_eV_of_the_valence_band_top_percent": {"Te 5p": 46, "Sb 5p": 33, "Ir 5d": 13, "Sb 5s": 1, "the rest": 7}, "shares_within_0.3_eV_of_the_conduction_band_bottom_percent": {"Ir 5d": 57, "Sb 5s": 15, "Te 5s": 9, "Sb 5p": 9, "Te 5p": 6, "the rest": 3}, "shares_of_the_highest_filled_state_percent": {"Te 5p": 48, "Sb 5p": 34, "Ir 5d": 12, "the rest": 7}, "shares_of_the_lowest_empty_state_percent": {"Ir 5d": 64, "Sb 5s": 17, "Te 5s": 10, "Sb 5p": 6, "Te 5p": 1, "the rest": 3}}, "structure": {"cell": {"a": 6.699, "b": 6.44, "c": 6.685, "beta": 104.81}, "sites": [["Ir", "4e", 0.2479, 0.0032, 0.2504], ["Sb", "4e", 0.1359, 0.1335, 0.8637], ["Te", "4e", 0.3557, 0.6291, 0.1454]], "relaxed_in": "r²SCAN", "starting_structure": "a calculated one from the Alexandria database"}, "ground_state": {"method": "r²SCAN", "program": "our DFT code", "energy_above_hull_meV_per_atom": 0, "magnetic_order": "none"}, "notes_on_the_results": {"notes": ["The remaining notes are on the crystal's structure and ground state.", "Without spin–orbit coupling, a narrow gap in r²SCAN of a compound of Sb, Te, Hg or Tl can be too wide as well as too narrow."]}, "run_times": {"this_property": ["Our DFT code, r²SCAN single point with density of states (12 atoms, 5×5×5 k-mesh, 9×9×9 k-mesh for the density of states): 69 s on 16 vCPUs (Intel Xeon)."]}}